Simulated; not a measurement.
{"formula": "BaSrSiS4", "space_group": "P2_1/m", "property": "effective masses", "method": {"name": "r²SCAN+rVV10 without spin–orbit coupling or phonons, as the bare bands' conductivity masses, averaged over each edge's carriers at 300 K", "program": "The DFT code and BoltzTraP2 26.3.1", "known_error": "In our tests against HSE06 with spin–orbit coupling, r²SCAN's mean masses were 8% off for the electrons of 12 semiconductors and 13% off for the holes of nine, which were mostly too light."}, "notes": ["A carrier's mass is the harmonic mean over directions.", "The distance to the next band is the least at one k-point, among the states within 0.1 eV of the edge.", "Coordinates of k are in the reciprocal axes of the conventional cell.", "The remaining notes are on the crystal's structure and ground state.", "The gap in r²SCAN+rVV10 is typically 20 to 30% too narrow, by our tests."], "structure": {"cell": {"a": 6.552, "b": 6.684, "c": 8.597, "beta": 108.87}, "sites": [["Ba", "2e", 0.2116, 0.25, 0.4226], ["Sr", "2e", 0.283, 0.25, 0.9544], ["Si", "2e", 0.7088, 0.25, 0.7994], ["S", "2e", 0.8799, 0.25, 0.0546], ["S", "2e", 0.908, 0.25, 0.6467], ["S", "4f", 0.5006, 0.4998, 0.2562]], "relaxed_in": "r²SCAN+rVV10", "starting_structure": "a calculated one from the Alexandria database"}, "values": {"electron_mass_mₑ": 1.1, "electron_masses_by_direction_mₑ": {"at 7° from the normal to the ab plane": 0.57, "at 7° from a": 1.9, "along b": 2.1}, "electron_density_of_states_mass_mₑ": 1.7, "effective_density_of_conduction_states_at_300_K_per_cm3": 5.4e+19, "conduction_bottom_at": "zone-boundary point k = (0.5, 0, 0)", "distance_to_the_next_conduction_band_eV": 0.39, "hole_mass_mₑ": 1.2, "hole_masses_by_direction_mₑ": {"along b": 0.46, "along [101]": 4.5, "at 17° from [10−1]": 19}, "hole_density_of_states_mass_mₑ": 3.0, "effective_density_of_valence_states_at_300_K_per_cm3": 1.3e+20, "valence_top_at": "Γ", "distance_to_the_next_valence_band_eV": 0.04}, "ground_state": {"method": "r²SCAN+rVV10", "program": "dft", "energy_above_hull_meV_per_atom": 0, "magnetic_order": "none"}, "run_times": {"this_property": ["r²SCAN+rVV10 single point with band energies, 5 runs (14 atoms, 24 k-points): from 9 s (bands at 50 k-points) to 19 s (bands at 320 k-points) on 16 vCPUs (AMD EPYC), summing to 78 s.", "r²SCAN+rVV10 single point with band energies, 2 runs (14 atoms, 24 k-points): 7 s (bands at 5 k-points) and 7 s (bands at 1 k-point) on 4 vCPUs (AMD EPYC).", "BoltzTraP2, band interpolation and Boltzmann transport (14 atoms, 7 bands, 521 irreducible k-points): 16 s on 4 vCPUs (Intel Xeon).", "Together these used 23 vCPU-minutes."]}}